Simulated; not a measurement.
{"formula": "VCrMn2", "space_group": "P4/mmm", "property": "optical response and colour of a metal", "method": {"name": "r²SCAN", "program": "dft", "known_error": "In our tests on 21 metals, its reflectance near 633 nm missed the measured one by 4 percentage points in the median, but by 19 to 28 in copper, TiN and AuAl₂, and in an earlier test by 38 in VN."}, "notes": ["The spectrum is that of independent particles, without local fields or spin–orbit coupling. The free electrons' damping isn't calculated, but taken as 0.1 eV. The transitions between bands are smeared by 0.1 eV, and their lifetimes, which would smooth peaks and dips, are left out.", "A reflectance is a flat surface's at normal incidence, and the colour is that of its mirror reflection in daylight. They and ε are means over polarisations. The film is free-standing and has that mean ε, and the sunlight is AM1.5G. The sphere is far smaller than the wavelength, and a value for a range is a mean over photon energy. The dip is the lowest clear local minimum from 390 to 750 nm, and its place is only rough.", "These are the figures of the magnetic order that is given, and can change much with that order. The plasma energy and colour can be far off if the moments are false.", "The lowest plasmon is taken as the first energy at which ε₁ rises through zero with an ε₂ under 2, or under 5 if that zero is sharp. The strongest peak of energy loss can lie far higher. Over 8 eV ε₁ often grazes zero, so the plasmon can be many eV wide, and another zero could have counted. Its energy hasn't been tested against measurement.", "The remaining notes are on the crystal's structure and ground state.", "r²SCAN can give a metal moments that are too large, or that the real one lacks, and can choose the wrong order.", "r²SCAN's large moments on Mn made several metals' volumes over 5% too large in our tests."], "values": {"unscreened_plasma_energy_of_free_electrons_eV": 4.87, "polarisation_of_plasmon_and_onset": "none, as they are those of the mean ε", "lowest_plasmon_eV": 15.24, "interband_onset_eV": null, "reflectance_percent": {"450 nm": 43, "550 nm": 48, "633 nm": 47, "650 nm": 46}, "permittivity_at_633_nm": {"ε1": 8.2, "ε2": 18}, "dip_in_reflectance": {"wavelength_nm": 480, "reflectance_percent": 43}, "interband_ε2": {"0.5 eV": 22, "0.75 eV": 14, "1 eV": 11, "1.25 eV": 15, "1.5 eV": 18, "2 eV": 18, "3 eV": 16, "5 eV": 10}, "colour_CIELAB": {"L*": 74, "a*": 0, "b*": 5, "C*": 5}, "sunlight_absorbed_by_an_opaque_piece_percent": 49, "daylight_through_a_10_nm_film_percent": 26, "width_of_hyperbolic_range_eV": 0.0, "absorption_of_a_small_sphere_in_water_um2_per_um3": {"400 to 700 nm": 12, "700 to 1350 nm": 7.0}, "mean_interband_ε2_from_800_to_2500_nm": 15}, "structure": {"cell": {"a": 3.024, "c": 6.053}, "sites": [["V", "1a", 0, 0, 0], ["Cr", "1b", 0, 0, 0.5], ["Mn", "2h", 0.5, 0.5, 0.2449]], "relaxed_in": "r²SCAN", "starting_structure": "a calculated one from the Alexandria database"}, "ground_state": {"method": "r²SCAN", "program": "dft", "energy_above_hull_meV_per_atom": 0, "magnetic_order": "ferrimagnetic"}, "notes_on_the_results": {"notes": ["The free electrons' plasma energy is 4.87 eV (4.9 across c and 4.8 along c). The mean ε₁ first rises through zero at 1.08 eV, but with an ε₂ of 13 that is too damped to count as a plasmon. The lowest zero that is sharp, or has little loss, is the plasmon at 15.24 eV.", "Up to 8 eV, the mean ε₂ of the transitions between bands has local peaks of 20 at 2.1 eV, 21 at 3.5 eV and 4.5 at 7.4 eV. It is already over 1 at 0.3 eV, the lowest energy that is looked at, so no onset is given. A clear window, in which it stays under 1 just above the plasmon, is looked for only where the plasmon lies under 5 eV.", "At 633 nm, depending on the polarisation, it reflects 45% across c and 50% along c, a contrast of 5 points.", "Between 0.5 and 5 eV, a small sphere of it in water absorbs with its most prominent peak at 1.05 eV, where its cross-section for each volume is 8.8 μm² per μm³ and ε is −2.9 + 9.5i for the polarisation that absorbs most. By 5 eV that cross-section has risen further, to 46. The sphere's plasmon needs ε₁ near −3.5 and a small ε₂.", "From 3.75 eV to 3.88 eV, ε₁ is negative for one polarisation and positive for another, and that is the widest of several such stretches. But to count as hyperbolic it has to be larger in size than ε₂ in both, and no such range is 0.05 eV wide. Within that stretch it comes nearest at 3.80 eV, where ε is −0.62 + 18i across c and 0.67 + 18i along c."]}, "run_times": {"this_property": ["r²SCAN single point with independent-particle optics (4 atoms, 3,872 k-points, 968-point k-mesh for the optics, 70 bands, k·p interpolation between the k-points, spin-polarised): 1.9 min on 4 vCPUs (Intel Xeon)."]}}